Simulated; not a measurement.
{"formula": "LaY2Al6", "space_group": "P6/mmm", "property": "plasma frequency and Fermi velocity", "method": {"name": "r²SCAN", "program": "The DFT code and BoltzTraP2 26.3.1", "known_error": "In our tests on 28 metals, its plasma frequencies missed the measured ones by 13% in the median and were mostly too high, most of all in the magnets Fe and FeSn, at 1.7 and 2.6 times the measured."}, "notes": ["BoltzTraP2 interpolated the bands from 120 irreducible k-points. The sums over the Fermi surface are at 300 K, without spin–orbit coupling. The plasma frequency is Drude's, unscreened. All electrons are taken to have one mean free path λ, which isn't calculated. Correlations that make electrons heavier are left out."], "values": {"plasma_frequency_eV": 4.3, "rms_fermi_velocity_1e5_m_per_s": 5.82, "resistivity_times_mean_free_path_1e-16_ohm_m2": 17.1, "lowest_plasma_frequency_eV": 3.62, "highest_plasma_frequency_eV": 5.39, "resistivity_times_mean_free_path_along_best_axis_1e-16_ohm_m2": 11.6, "resistivity_times_mean_free_path_along_worst_axis_1e-16_ohm_m2": 22.3}, "structure": {"cell": {"a": 7.908, "c": 3.68}, "sites": [["La", "1a", 0, 0, 0], ["Y", "2c", "1/3", "2/3", 0], ["Al", "6k", 0.3364, 0, 0.5]], "relaxed_in": "r²SCAN", "starting_structure": "a calculated one from the Alexandria database"}, "ground_state": {"method": "r²SCAN", "program": "dft", "energy_above_hull_meV_per_atom": 56, "magnetic_order": "none"}, "notes_on_the_results": {"notes": ["The plasma frequency is 3.62 eV in the ab plane and 5.39 along c, with a root mean square of 4.30. On their own k-mesh, these sums have 0.46 states per eV and atom at the Fermi level.", "The resistivity times λ is 22.3 × 10⁻¹⁶ Ω m² in the ab plane and 11.6 along c, with a harmonic mean of 17.1."]}, "run_times": {"this_property": ["r²SCAN single point with band energies (9 atoms, 275 k-points, bands at 49 k-points): 12 s on 4 vCPUs (AMD EPYC).", "r²SCAN single point with band energies, 2 runs (9 atoms, 275 k-points): 9 s (bands at 320 k-points) and 11 s (bands at 120 k-points) on 16 vCPUs (AMD EPYC).", "BoltzTraP2, band interpolation and Boltzmann transport, 2 runs (9 atoms, 7 bands): 7 s (49 irreducible k-points) and 8 s (120 irreducible k-points) on 4 vCPUs (AMD EPYC).", "Together these used 7.1 vCPU-minutes."]}}